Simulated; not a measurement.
{"material": "Pa-3 PdSb₂(100) on Fm-3m VN(100)", "family": "joints between two conductors", "design": {"substrate": "VN", "film": "PdSb2", "fit": 1}, "method": "One abrupt interface between two stoichiometric slabs in vacuum, at 0 K, with the film strained to the substrate. Indices are on the axes of each space group's standard setting. Each crystal was relaxed beforehand in r²SCAN+rVV10 in VASP. The learned potential PET-MAD ranked its faces and endings, and with D3 chose the arrangement, and but for magnetic metals and some other magnets set the film's thinning and inner displacements and each slab's far face, which DFT holds as they are. r²SCAN+rVV10 in our DFT code (PAW, 480 eV, dipole correction) relaxed up to 6 Å on each side of the interface, and the same atoms of each slab alone, for up to three pairs of endings. The values are those of the pair with the highest work of separation less the cost of its two cuts, which is the potential's less what the bare slabs gain in DFT.", "check_against_measurements": {"summary": "The works were compared with published values for 30 pairs. The 6 pairs of solid elements, whose values rest on estimated surface energies, were 0.27 J/m² off (root mean square), but the 24 of a metal on a carbide, nitride or boride, mostly measured as liquid drops and then raised by 28% (the median by which the solid metals' calculated surface energies exceed their liquids' measured surface tensions), were 1.3 J/m² too high on average, and their differences hardly beat predicting none (1.15 against 1.26 J/m²). The work functions of 41 faces, nearly all of elements, were 0.31 eV off, and 0.11 eV too low on average. Works between other compounds, and the distance, are unchecked. About a fifth of the library was added after this comparison: most of its magnets, ordered alloys and semimetals, every crystal of over 24 atoms, and those with Pr, Nd or a noble gas.", "properties": {"work of separation": {"bar": "missed, with an error in a change of 1.18 J/m², against a bar of 0.45 and 1.44 for predicting no change", "least_change_taken_as_resolved": "1.45 J/m²"}, "contact potential": {"bar": "missed, with an error in a change of 0.41 eV, against a bar of 0.30 and 0.82 for predicting no change", "least_change_taken_as_resolved": "0.45 eV"}}}, "warnings": ["VN is taken to have no magnetic order, and so has no spin here, whether or not r²SCAN would give it a moment.", "Nothing tests how far the two crystals would react in time, or whether this interface could be grown. Other faces, endings or oxygen contents can give very different values."], "substrate": {"formula": "VN", "space_group": "Fm-3m", "lattice_lengths_A": [4.099, 4.099, 4.099], "face": "(100)", "cells_in_the_ending": 1, "outer_planes_before_relaxing": "VN, VN at 2.0 Å", "on_the_relaxed_bare_face": "each element's outermost atom lies at a depth of 0.0 Å for N and 0.3 Å for V", "bare_work_function_eV": 3.74}, "film": {"formula": "PdSb2", "space_group": "Pa-3", "lattice_lengths_A": [6.495, 6.495, 6.495], "face": "(100)", "cells_in_the_ending": 1, "outer_planes_before_relaxing": "Sb₂, Pd₂ at 0.8 Å, Sb₂ at 1.6 Å", "on_the_relaxed_bare_face": "each element's outermost atom lies at a depth of 0.0 Å for Sb and 0.9 Å for Pd", "note": "The lattice lengths are the unstrained crystal's, and the bare levels the strained film's.", "bare_work_function_eV": 4.65}, "fit": "1 cell of PdSb₂(100) on 5 of VN(100), with [001] along [01-3], in 42.0 Å² and 84 atoms; the film is strained by −0.2% and −0.2% in the plane and +0.3% along its normal", "values": {"work_of_separation_J_per_m2": 1.01, "shortest_distance_across_A": 2.76, "contact_potential_eV": 0.92}, "standard_errors": {}, "definitions": {"work_of_separation_J_per_m2": "The energy to part the interface into two relaxed slabs, with the film still strained.", "shortest_distance_across_A": "The shortest distance between an atom of the substrate and one of the film.", "contact_potential_eV": "The film's work function less the substrate's, on the bare faces that join."}, "search": ["the learned potential PET-MAD, with D3's dispersion, relaxed 32 placings, and has a work of separation of 1.32 J/m² for this one", "VN ends, before relaxing and in one cell of its face, in VN, VN at 2.0 Å", "PdSb₂ ends, before relaxing and in one cell of its face, in Sb₂, Pd₂ at 0.8 Å, Sb₂ at 1.6 Å"], "other_endings": [], "bonding": "shortest distance across 2.76 Å (Sb–V, the film's atom first); contacts within 1.17 times their covalent radii and 0.7 Å of both atoms' shortest: Sb–V 4.8 per nm² at 2.76 Å", "structure": {"cell_A": [[2.899, 5.797, 0.0], [-5.797, 2.899, 0.0], [0.0, 0.0, 38.4]], "symbols": "V N V N V N V N V N V N V N V N V N V N V N V N V N V N V N V N V N V N V N V N V N V N V N V N V N V N V N V N V N V N Sb Sb Pd Pd Sb Sb Sb Sb Pd Pd Sb Sb Sb Sb Pd Pd Sb Sb Sb Sb Pd Pd Sb Sb", "substrate_atoms": 60, "positions_from_the_learned_potential_A": [[-1.45, 4.35, 7.41], [-2.89, 5.8, 7.17], [-2.9, 2.9, 9.22], [-1.45, 4.35, 9.33], [-1.45, 4.35, 11.36], [-2.9, 2.9, 11.36], [-2.83, 3.17, 13.29], [-1.45, 4.6, 13.41], [-1.29, 4.56, 15.53], [-2.84, 3.15, 15.4], [-3.04, 3.11, 17.43], [-1.46, 4.55, 17.45], [-1.45, 7.25, 7.41], [-5.79, 2.9, 7.17], [-2.9, 5.79, 9.22], [-1.45, 7.24, 9.33], [-1.45, 7.25, 11.36], [-2.9, 5.8, 11.36], [-2.89, 6.11, 13.3], [-1.45, 7.51, 13.43], [-1.43, 7.54, 15.57], [-2.89, 6.02, 15.44], [-2.95, 6.13, 17.35], [-1.45, 7.44, 17.59], [-4.35, 4.35, 7.41], [0.0, 2.9, 7.17], [-2.9, 8.69, 9.22], [-4.34, 4.35, 9.33], [-4.35, 4.35, 11.36], [0.0, 0.0, 11.36], [-0.01, 0.27, 13.3], [-4.33, 4.57, 13.41], [-4.33, 4.45, 15.52], [-0.05, 0.21, 15.42], [0.05, 0.2, 17.35], [-4.36, 4.59, 17.54], [1.45, 4.35, 7.41], [0.0, 5.8, 7.17], [0.0, 2.9, 9.22], [1.45, 4.35, 9.33], [1.45, 4.35, 11.36], [-0.0, 2.9, 11.36], [-0.05, 3.14, 13.31], [1.42, 4.56, 13.42], [1.38, 4.55, 15.55], [0.01, 3.04, 15.4], [0.07, 3.14, 17.34], [1.48, 4.58, 17.62], [-1.45, 1.45, 7.41], [-2.89, 2.9, 7.17], [0.0, 5.79, 9.22], [-1.45, 1.45, 9.33], [-1.45, 1.45, 11.36], [-0.0, 5.8, 11.36], [-0.04, 6.11, 13.27], [-1.45, 1.66, 13.41], [-1.58, 1.64, 15.58], [-0.03, 6.04, 15.4], [0.06, 5.88, 17.45], [-1.41, 1.67, 17.48], [0.33, 2.47, 31.23], [-2.79, 7.66, 31.23], [-3.88, 3.5, 30.25], [0.55, 4.9, 30.26], [-2.06, 1.67, 29.85], [-2.01, 5.27, 29.84], [0.67, 3.26, 28.15], [-2.36, 8.4, 28.14], [-2.61, 5.88, 27.3], [-1.2, 1.56, 27.3], [-0.1, 5.52, 26.5], [-2.99, 3.35, 26.5], [-0.07, 1.9, 24.88], [-3.01, 6.99, 24.88], [-4.1, 2.97, 24.05], [0.27, 4.41, 24.05], [0.59, 6.95, 23.33], [-2.27, 4.76, 23.33], [0.68, 3.42, 21.52], [-5.14, 2.67, 21.54], [-2.59, 5.93, 20.97], [-1.14, 1.62, 21.01], [-0.11, 5.78, 20.16], [-2.82, 3.45, 20.13]], "relaxed_positions_A": [[-1.45, 4.35, 7.41], [-2.89, 5.8, 7.17], [-2.9, 2.9, 9.22], [-1.45, 4.35, 9.33], [-1.45, 4.35, 11.36], [-2.9, 2.9, 11.36], [-2.68, 2.89, 13.31], [-1.5, 4.44, 13.41], [-1.32, 4.37, 15.54], [-2.84, 2.93, 15.39], [-3.06, 2.88, 17.43], [-1.45, 4.34, 17.48], [-1.45, 7.25, 7.41], [-5.79, 2.9, 7.17], [-2.9, 5.79, 9.22], [-1.45, 7.24, 9.33], [-1.45, 7.25, 11.36], [-2.9, 5.8, 11.36], [-2.9, 5.98, 13.32], [-1.36, 7.3, 13.44], [-1.45, 7.38, 15.56], [-2.9, 5.83, 15.47], [-2.85, 5.95, 17.4], [-1.42, 7.22, 17.62], [-4.35, 4.35, 7.41], [0.0, 2.9, 7.17], [-2.9, 8.69, 9.22], [-4.34, 4.35, 9.33], [-4.35, 4.35, 11.36], [0.0, 0.0, 11.36], [0.02, -0.16, 13.35], [-4.34, 4.37, 13.36], [-4.31, 4.26, 15.43], [-0.07, 0.02, 15.44], [0.01, -0.04, 17.35], [-4.36, 4.35, 17.52], [1.45, 4.35, 7.41], [0.0, 5.8, 7.17], [0.0, 2.9, 9.22], [1.45, 4.35, 9.33], [1.45, 4.35, 11.36], [0.0, 2.9, 11.36], [-0.15, 2.88, 13.34], [1.36, 4.35, 13.43], [1.37, 4.36, 15.56], [0.01, 2.84, 15.42], [0.02, 2.83, 17.35], [1.48, 4.29, 17.66], [-1.45, 1.45, 7.41], [-2.89, 2.9, 7.17], [0.0, 5.79, 9.22], [-1.45, 1.45, 9.33], [-1.45, 1.45, 11.36], [0.0, 5.8, 11.36], [-0.08, 5.8, 13.31], [-1.42, 1.35, 13.41], [-1.59, 1.41, 15.54], [-0.06, 5.84, 15.44], [0.16, 5.68, 17.47], [-1.43, 1.45, 17.54], [0.21, 2.08, 31.22], [-2.91, 7.27, 31.22], [-4.0, 3.11, 30.24], [0.43, 4.51, 30.25], [-2.18, 1.28, 29.83], [-2.13, 4.88, 29.83], [0.55, 2.87, 28.14], [-2.48, 8.01, 28.13], [-2.73, 5.49, 27.28], [-1.32, 1.17, 27.28], [-0.22, 5.13, 26.49], [-3.11, 2.96, 26.48], [-0.21, 1.51, 24.87], [-3.12, 6.59, 24.87], [-4.22, 2.59, 24.05], [0.15, 4.02, 24.05], [0.47, 6.54, 23.32], [-2.41, 4.37, 23.3], [0.62, 3.15, 21.51], [-5.19, 2.4, 21.54], [-2.66, 5.68, 20.94], [-1.19, 1.33, 21.03], [-0.18, 5.53, 20.2], [-2.84, 3.18, 20.16]], "largest_force_eV_per_A": 0.079}, "run_times": ["structure search with the learned potential PET-MAD and D3 (84 atoms): 235 s on 16 vCPUs (AMD EPYC).", "r²SCAN+rVV10 relaxation of a slab in our DFT code, 3 runs (24 to 84 atoms): 41 to 853 s each on 16 vCPUs (AMD EPYC, Intel Xeon).", "r²SCAN+rVV10 single point of a slab in our DFT code, 3 runs (24 to 84 atoms): 42 to 206 s each on 16 vCPUs (AMD EPYC, Intel Xeon)."]}